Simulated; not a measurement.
{"formula": "BaYMn2S5", "space_group": "P4/mmm", "property": "altermagnetism and spin splitting", "method": {"name": "r²SCAN", "program": "dft", "known_error": "Its classing of a given order agreed with a second analysis for all 137 antiferromagnets in our tests, so it is as sure as the calculated order and structure."}, "notes": ["In the calculated order, spins are opposed in all of the Mn–Mn pairs at 4.38 Å and in none at 4.68 Å. The real crystal's pattern can be another.", "The remaining notes are on the crystal's structure and ground state.", "Without a U, r²SCAN can turn an insulating sulfide or selenide with moments into a metal, as r²SCAN did GaV₄S₈ in our tests, though most such metals had no gap in HSE06 either.", "r²SCAN can give a metal moments that are too large, or that the real one lacks, and can choose the wrong order."], "values": {"is_altermagnet": false, "largest_spin_moment_within_a_sphere_μB": 3.83}, "structure": {"cell": {"a": 4.685, "c": 9.084}, "sites": [["Ba", "1a", 0, 0, 0], ["Y", "1b", 0, 0, 0.5], ["Mn", "2h", 0.5, 0.5, 0.2587], ["S", "1c", 0.5, 0.5, 0], ["S", "4i", 0, 0.5, 0.314]], "relaxed_in": "r²SCAN", "starting_structure": "a calculated one from the Open Quantum Materials Database"}, "ground_state": {"method": "r²SCAN", "program": "dft", "energy_above_hull_meV_per_atom": 69, "magnetic_order": "antiferromagnetic"}, "notes_on_the_results": {"notes": ["It isn't an altermagnet, since an inversion takes one spin's atoms to the other's, which makes the two spins' bands the same at every k-point. None of the orders that were searched is one."]}}